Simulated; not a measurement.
{"formula": "Pd2Bi", "space_group": "Cmcm", "property": "orbital make-up of the electronic states", "method": {"name": "r²SCAN, with Löwdin's projections of the states", "program": "our DFT code", "known_error": "In our tests on 61 crystals, our DFT code and VASP agreed within 0.05 eV on a centre and 1 point on a share nine times in ten, but another choice of orbitals often changes a share by 10 to 60% of itself, and typically moves a centre by 0.1 eV, or by 0.3 for an early metal's d and 0.7 for a metal's p."}, "notes": ["Our DFT code projects the states on free atoms' orbitals, made orthogonal by Löwdin's method, and our own script averages over energy, so counts and shares are approximate.", "A shell's centre is the mean energy of the middle 80% of its filled states, over all its element's atoms, and its marks are the means around their 10% and 90% points. Its count includes its share of the bonds, so a formally empty shell has one too.", "Energies are from the Fermi level, and states are counted down to −12 eV, or −17 for Bi 6s and Bi 6p. A shell may have gaps between its marks, so its centre is a mean and needn't be a level. Weight in a distant band can pull a mark far out, and the centre too.", "Densities of states are of both spins, and are converged to about 5%, except beside narrow peaks and in dips. Those at the Fermi level are averaged over about 0.1 eV, so beside a steep edge they take in its tail.", "The rest of the states lies in shells that aren't named, such as most elements' outer s, or in no orbital, as between the atoms. Most metals' empty p shells aren't projected on, so their neighbours' counts and shares take in part of that weight.", "These states are calculated without spin–orbit coupling, which would split Bi 6p."], "caution": "The crystal's structure or ground state is in some doubt; see the notes after the results.", "values": {"filled_shells": {"Pd 4d": {"electrons_per_atom": 9.4, "centre_eV": -2.82, "lower_mark_eV": -4.6, "upper_mark_eV": -1.4}, "Bi 6s": {"electrons_per_atom": 1.8, "centre_eV": -11.15, "lower_mark_eV": -12.6, "upper_mark_eV": -3.1}, "Bi 6p": {"electrons_per_atom": 3.0, "centre_eV": -4.03, "lower_mark_eV": -5.9, "upper_mark_eV": -0.8}}, "states_at_the_fermi_level_per_eV_per_atom": 0.5, "mean_states_per_eV_per_atom_in_ranges_from_the_fermi_level": {"−1.5 to 0 eV": 0.67, "−0.3 to 0 eV": 0.47, "0 to 0.3 eV": 0.5, "0 to 1.5 eV": 0.42}, "shares_at_the_fermi_level_percent": {"Pd 4d": 45, "Bi 6p": 35, "Bi 6s": 7, "the rest": 13}, "states_at_the_fermi_level_per_eV_per_atom_of_its_element": {"Pd 4d": 0.34, "Bi 6s": 0.098, "Bi 6p": 0.52}}, "structure": {"cell": {"a": 4.11, "b": 13.169, "c": 4.131}, "sites": [["Pd", "4c", 0, 0.0804, 0.25], ["Pd", "4c", 0, 0.7483, 0.25], ["Bi", "4c", 0, 0.3945, 0.25]], "relaxed_in": "r²SCAN", "starting_structure": "a calculated one from the Alexandria database"}, "ground_state": {"method": "r²SCAN", "program": "our DFT code", "energy_above_hull_meV_per_atom": 38, "magnetic_order": "none"}, "notes_on_the_results": {"notes": ["Within 1.5 eV of the Fermi level the density of states, per eV and atom and averaged over about 0.1 eV, is highest (1.62) at the lower end of that range. Within 1.5 eV of the Fermi level it is lowest (0.33) at −0.65 eV.", "The remaining notes are on the crystal's structure and ground state.", "Another structure of this formula, one from Alexandria in space group I4/mmm, lies 7 meV per atom below the crystal."]}, "run_times": {"this_property": ["Our DFT code, r²SCAN single point with density of states (6 atoms, 9×9×9 k-mesh, 4,624-point k-mesh for the density of states): 26 s on 16 vCPUs (AMD EPYC)."]}}